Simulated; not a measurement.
{"formula": "Sr3Cu2Fe2O5S2", "space_group": "I4/mmm", "property": "infrared spectrum", "method": {"name": "r²SCAN, from the harmonic vibrations at Γ and the Born charges, with those charges from Berry phases, and with the electronic permittivity in PBEsol+U (U = 3.5 eV on Fe)", "program": "dft", "known_error": "In our tests of r²SCAN on 200 measured infrared and Raman lines of 41 crystals, half of the frequencies were within 1.6% and nine in ten within 7%, soft ones worst, but no intensity was compared with a measurement; none of those tests was on a magnet."}, "notes": ["By symmetry, the optical modes are 4A1g + 2B1g + 6Eg, seen in Raman spectra alone; 6A2u + 7Eu, seen in infrared spectra alone; and B2u, seen in neither.", "Only a few kinds of bond are examined in naming a mode's motion, so it may also stretch others.", "The magnetic order has less symmetry than the atoms, and the modes are averaged over its domains, so any splitting that it causes is left out.", "The lines are at their harmonic, transverse frequencies. Stability away from Γ wasn't calculated. Intensities are areas, averaged over directions and for a mole of the formula as it's written. A relative one has the largest as 100, and is null where symmetry forbids the line. Brackets give the direction of the field that is absorbed. Only the main shares of the kinetic energy are given.", "The remaining notes are on the crystal's structure and ground state.", "r²SCAN can choose the wrong magnetic order, or give one to a crystal that really has none."], "caution": "Some of these results are doubtful; see the notes after them.", "structure": {"cell": {"a": 3.901, "c": 26.477}, "sites": [["Sr", "2a", 0, 0, 0], ["Sr", "4e", 0, 0, 0.1414], ["Cu", "4d", 0, 0.5, 0.25], ["Fe", "4e", 0, 0, 0.4291], ["O", "2b", 0, 0, 0.5], ["O", "8g", 0, 0.5, 0.0811], ["S", "4e", 0, 0, 0.3028]], "relaxed_in": "r²SCAN", "starting_structure": "a calculated one from the Materials Project"}, "values": {"infrared_active_lines": 13, "strongest_line_cm-1": 288, "its_intensity_km_per_mol": 3837, "total_intensity_km_per_mol": 10422, "highest_polar_longitudinal_frequency_cm-1": 750, "lines": [{"frequency_cm-1": 61, "symmetry": "Eu (⊥ c)", "relative_intensity": 0, "raman_active": false, "kinetic_energy": "Cu 64%, Sr 22%"}, {"frequency_cm-1": 70, "symmetry": "Eg", "relative_intensity": null, "raman_active": true, "kinetic_energy": "Cu 41%, Sr 33%"}, {"frequency_cm-1": 87, "symmetry": "A2u (∥ c)", "relative_intensity": 4, "raman_active": false, "kinetic_energy": "Cu 42%, Sr 34%, S 16%"}, {"frequency_cm-1": 90, "symmetry": "Eg", "relative_intensity": null, "raman_active": true, "kinetic_energy": "Cu 47%, Sr 33%"}, {"frequency_cm-1": 94, "symmetry": "Eu (⊥ c)", "relative_intensity": 7, "raman_active": false, "kinetic_energy": "Sr 84%"}, {"frequency_cm-1": 95, "symmetry": "B1g", "relative_intensity": null, "raman_active": true, "kinetic_energy": "Cu 100%"}, {"frequency_cm-1": 129, "symmetry": "A2u (∥ c)", "relative_intensity": 7, "raman_active": false, "kinetic_energy": "Sr 40%, Cu 22%, Fe 18%"}, {"frequency_cm-1": 139, "symmetry": "A1g", "relative_intensity": null, "raman_active": true, "kinetic_energy": "Sr 79%"}, {"frequency_cm-1": 161, "symmetry": "Eu (⊥ c)", "relative_intensity": 0, "raman_active": false, "kinetic_energy": "S 31%, Fe 29%, O 19%"}, {"frequency_cm-1": 177, "symmetry": "Eu (⊥ c)", "relative_intensity": 24, "raman_active": false, "kinetic_energy": "S 55%, Sr 31%"}, {"frequency_cm-1": 178, "symmetry": "Eg", "relative_intensity": null, "raman_active": true, "kinetic_energy": "Fe 60%, Sr 27%"}, {"frequency_cm-1": 185, "symmetry": "A2u (∥ c)", "relative_intensity": 0, "raman_active": false, "kinetic_energy": "Sr 35%, Fe 32%, S 16%"}, {"frequency_cm-1": 194, "symmetry": "A2u (∥ c)", "relative_intensity": 13, "raman_active": false, "kinetic_energy": "Sr 49%, S 46%"}, {"frequency_cm-1": 228, "symmetry": "B2u", "relative_intensity": null, "raman_active": false, "kinetic_energy": "O 100%"}, {"frequency_cm-1": 237, "symmetry": "Eg", "relative_intensity": null, "raman_active": true, "kinetic_energy": "S 85%"}, {"frequency_cm-1": 240, "symmetry": "B1g", "relative_intensity": null, "raman_active": true, "kinetic_energy": "O 100%"}, {"frequency_cm-1": 252, "symmetry": "Eu (⊥ c)", "relative_intensity": 19, "raman_active": false, "kinetic_energy": "O 80%, Fe 19%"}, {"frequency_cm-1": 266, "symmetry": "A1g", "relative_intensity": null, "raman_active": true, "kinetic_energy": "Fe 63%, O 18%"}, {"frequency_cm-1": 283, "symmetry": "A1g", "relative_intensity": null, "raman_active": true, "kinetic_energy": "S 87%"}, {"frequency_cm-1": 288, "symmetry": "Eu (⊥ c)", "relative_intensity": 100, "raman_active": false, "kinetic_energy": "O 80%, Fe 17%"}, {"frequency_cm-1": 289, "symmetry": "Eg", "relative_intensity": null, "raman_active": true, "kinetic_energy": "O 78%, Fe 19%"}, {"frequency_cm-1": 371, "symmetry": "A2u (∥ c)", "relative_intensity": 30, "raman_active": false, "kinetic_energy": "O 74%, Fe 19%"}, {"frequency_cm-1": 461, "symmetry": "A1g", "relative_intensity": null, "raman_active": true, "kinetic_energy": "O 70%, Fe 27%"}, {"frequency_cm-1": 534, "symmetry": "Eg", "relative_intensity": null, "raman_active": true, "kinetic_energy": "O 97%", "motion": "stretches Fe–O"}, {"frequency_cm-1": 539, "symmetry": "Eu (⊥ c)", "relative_intensity": 52, "raman_active": false, "kinetic_energy": "O 97%", "motion": "stretches Fe–O"}, {"frequency_cm-1": 732, "symmetry": "A2u (∥ c)", "relative_intensity": 16, "raman_active": false, "kinetic_energy": "O 93%", "motion": "stretches Fe–O"}]}, "ground_state": {"method": "r²SCAN", "program": "dft", "energy_above_hull_meV_per_atom": 0, "magnetic_order": "antiferromagnetic"}, "notes_on_the_results": {"notes": ["HSE06 gave no electronic permittivity. The response to a field didn't converge with the k-points of our usual mesh, and no finer one was run. So PBEsol stood in for HSE06, with a U of 3.5 eV on Fe. In our tests PBEsol+U's value was 8 to 34% above HSE06's in seven magnets, and 81% in one with a narrow gap, so it doesn't compare well with another crystal's in HSE06.", "The Born charges, as means over directions and each element's atoms, are 2.64 for Sr, 0.76 for Cu, 3.99 for Fe, −2.66 for O and −2.07 for S. A line's dipole needn't follow from the mean Born charges, since their principal values run from 0.41 to 0.94 for Cu and from −4.02 to −1.65 for O.", "The remaining notes are on the crystal's structure and ground state.", "Without a U, the gap in r²SCAN of a compound with moments on an open d shell can be several times too narrow."]}, "run_times": {"this_property": ["r²SCAN finite-difference Γ-point phonons with their ground state (28 atoms, 60 k-points, spin-polarised): 32 min on 16 vCPUs (AMD EPYC).", "r²SCAN single point with Berry-phase polarisation, 19 runs (28 atoms, 7×7×7 k-mesh, spin-polarised): 6.8 to 23 min each on 16 vCPUs (AMD EPYC), summing to 4.3 h.", "HSE06 single point (28 atoms, 20 k-points, spin-polarised): 99 s on 16 vCPUs (AMD EPYC).", "HSE06 DFPT permittivity and Born charges with their ground state (28 atoms, 20 k-points, spin-polarised): 42 min on 32 vCPUs (AMD EPYC).", "PBEsol+U single point (28 atoms, 20 k-points, spin-polarised): 28 s on 4 vCPUs (AMD EPYC).", "PBEsol+U single point (28 atoms, 100 k-points, spin-polarised): 22 s on 16 vCPUs (AMD EPYC).", "PBEsol+U single point with band energies, 2 runs (28 atoms, 100 k-points, spin-polarised): 39 s (bands at 29 k-points) and 56 s (bands at 78 k-points) on 16 vCPUs (AMD EPYC).", "PBEsol+U DFPT permittivity and Born charges with their ground state (28 atoms, 60 k-points, 288-point k-mesh for the field's response in a reduced basis, spin-polarised): 13 min on 32 vCPUs (AMD EPYC).", "Together these used 109 vCPU-hours."]}}